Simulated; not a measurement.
{"step": "MoF6* → MoF5* + F*", "covered_by": "F*, 18 in the cell, or 14.5 a nm²", "face": "tetragonal MoSi₂(112)", "about": "Part of a network of reactions for the thermal atomic layer deposition of MoSi2 on itself. The slab was cut from the crystal at rev-vdW-DF2's lattice (a = 3.215, c = 7.867 Å), and is 8.3 Å thick, with its lowest 57% of atoms held and Si outermost. In rev-vdW-DF2 it had the lowest surface energy of 19 endings of 9 low-index faces that aren't polar, each in its smallest cell, at chemical potentials midway between those of the film's equilibria with its two neighbouring solids. In rev-vdW-DF2's tests of this slab with Cl, CO and an adatom, a finer k-mesh than the energies' moved an energy of adsorption by up to 0.02 eV (1.8%), a wider cell (where the site was the same) by 0.03 eV (2.3%), and more held layers by 0.09 eV (7.4%), where the percentages are of those energies' mean size. Its outer atoms shift off their symmetric places, in patterns that lie within 0.02 eV a cell of one another. The film is taken to be this form of the crystal, though it may grow in another, or be amorphous.", "method": "Plane-wave PAW DFT in our DFT code. rev-vdW-DF2 made the structures and vibrations, from starts that learned potentials proposed, and r²SCAN+rVV10, optB88-vdW and RPBE are single points on those structures. optB88-vdW is close kin to rev-vdW-DF2, so their agreement shows little. RPBE has no dispersion, so it binds large fragments too weakly, to the slab and to each other. A star marks what is adsorbed. Energies are electronic, with no zero-point energy unless they say so. PET-MAD ran with D3 dispersion. The slab is Mo24Si60, with its lowest 48 atoms held, in a cell of 1.24 nm² by 27.5 Å, with a dipole correction. Its k-mesh is 2×2 shifted for structures and 3×3 for energies, which are extrapolated from a Gaussian smearing of 0.2 eV. Each energy had a search for lower electronic states. rev-vdW-DF2's also tested for a magnet, and the other methods have spin only where it found one. In a bond or a structure the slab's atoms are marked (s) and the layer's (l), and z is from the slab's highest atom under the layer alone. Atoms count as bonded within 1.22 times the sum of their covalent radii plus 0.1 Å, and hollows of different stacking aren't told apart. Wavenumbers are with the slab held still, so by the reduced mass the stretch of a bond to one of its atoms is too low, by up to about half where that atom is much the lighter. The layer is held still too, so the stretch of a heavy atom's bond to one of its light atoms can be several times too low. The layer's copies are spectators, and whatever the equation names is added to them. Every structure has that same count, which stay whole on the slab but are arranged anew, and its energy is taken against the layer alone, as its own search arranged it, which needn't be the lowest way. What is added can squeeze the spectators into the rest of a small cell, which can cost more than on a wide face at this coverage. Only a metal atom that is added, bare or in a complex, may bond to spectators, and not if one of its ligands is their like. Any other bond to one counts as another species, and so as another step. Whether such a layer would form, or last at a process's temperature, isn't tested here. Each reactant and product is at its lowest found, in a cell of its own with the whole layer. But MoF6* was sought by landing the free molecule, so a lower form may lie behind a barrier. A path may pass through such a form, and the values still count from the given one.", "the_layer_alone_in_rev-vdW-DF2": {"copies_by_their_bonds": {"F to 1 Si": 13, "F to 1 Mo and 1 Si": 3, "F to 2 Si": 2}, "it_rebuilds_the_face": "It moves atoms of the slab by up to about 1.5 Å."}, "search": "The learned potential PET-MAD began 18 scans and 40 guesses with the bonds half made, tried tops in 96 further arrangements of the spectators, and refined the lowest. DFT tried 2 of its lowest paths, and a lower one may exist. Moves between sites, of the spectators too, are taken to be faster than the step.", "known_errors": ["Against 15 barriers of small molecules on Ru, Rh, Ir and NiAl, derived from measurements (three are those of functionals that match molecular beams, one of them RPBE), the mean absolute error was 0.41 eV (46% of the mean size) in rev-vdW-DF2, 0.50 (55%) in r²SCAN+rVV10, 0.35 (39%) in optB88-vdW and 0.16 (18%) in RPBE. On average rev-vdW-DF2 put the 7 from the gas 0.56 eV (77%) too low, the 5 splittings on the surface 0.29 eV (31%) too low and the 3 recombinations 0.28 eV (22%) too high. In rev-vdW-DF2, 29 differences between them of over 0.2 eV (0.87 on average) were 58% off, and 86% had the right sign. So rev-vdW-DF2 missed our pass mark (0.2 eV and 25%, with differences under 50% off and 85% right in sign). RPBE met it. Trends between faces are barely tested. No measured case had a halogen, a precursor or a large ligand, or was on Mo or a silicide.", "In all 26 whole reactions that were checked against tabulated enthalpies (of metal halides, carbonyls and RuO₄), all four methods put the way from the gaseous precursor to the film too far uphill, by a mean 1.6 to 1.9 eV a molecule (47% to 57% of the mean size). Their spread doesn't show this error, and how it's shared among the steps is unknown.", "That check is of clean faces. Among spectators only two values were checked, water's binding among O on Ru and CO's barrier to burning among O on Rh (with 0.44 of a layer, against the measured 0.5), and the mean absolute error was 0.18 eV (20% of the mean size) in rev-vdW-DF2, 0.33 (37%) in r²SCAN+rVV10, 0.18 (21%) in optB88-vdW and 0.27 (30%) in RPBE. These are too few for a pass.", "A lower arrangement may exist. A fragment that is no step's reactant has seldom had such a start.", "Of 161 random states and tops on covered faces, a search twice as long from another seed found one lower by over 0.1 eV for 29 (18%), by 1.12 eV at most, and only a higher one for 25. It found one for 1 of the 2 that had none.", "In 14 random cases with no spin in the narrower cells, VASP's r²SCAN+rVV10 gave the saddles' heights over their two ends within 0.008 eV of this program's on average (1.0% of their mean size), and 0.04 eV at worst."], "outcome": "In DFT a rough band between a minimum of the reactants and one of the products showed no saddle above both, so the top is the highest minimum on it.", "top_above_the_reactants_eV": {"covered": {"r²SCAN+rVV10": -0.33, "optB88-vdW": 0.09, "RPBE": 0.33}, "clean": {"r²SCAN+rVV10": 0.43, "optB88-vdW": 0.35, "RPBE": 0.4}}, "top_above_the_free_molecule_eV": {"covered": {"r²SCAN+rVV10": -1.15, "optB88-vdW": -0.7, "RPBE": 0.65, "signs": "differ, but only by RPBE's"}, "clean": {"r²SCAN+rVV10": -2.73, "optB88-vdW": -2.34, "RPBE": -1.52}}, "top_above_the_products_eV": {"covered": {"r²SCAN+rVV10": 0.52, "optB88-vdW": 0.57, "RPBE": 0.61}, "clean": {"r²SCAN+rVV10": 1.87, "optB88-vdW": 1.49, "RPBE": 1.28}}, "reaction_energy_eV": {"covered": {"rev-vdW-DF2": -0.41, "r²SCAN+rVV10": -0.84, "optB88-vdW": -0.47, "RPBE": -0.29, "range": "0.55 eV, 109% of their mean size (0.43 eV without RPBE)", "signs": "agree"}, "clean": {"rev-vdW-DF2": -1.19, "r²SCAN+rVV10": -1.44, "optB88-vdW": -1.14, "RPBE": -0.88}}, "rise_of_the_top_from_the_clean_face_eV": {"r²SCAN+rVV10": 1.58, "optB88-vdW": 1.63, "RPBE": 2.18, "signs": "agree"}, "rates": {"about": "By transition-state theory, at kT/h over the highest in free energy of the top and the two sides, with no tunnelling, diffusion or count of equivalent paths. Where two fragments meet, a constant is per site, and is to be multiplied by both coverages. The adsorbate's atoms vibrate harmonically on a rigid slab, with imaginary modes and those under 50 cm⁻¹ raised to that, which understates the entropy of what is loosely bound. They leave out the layer's own vibrations and the entropy of its arrangements.", "°C": [200, 300, 400], "forward": {"rev-vdW-DF2_zero_point_change_to_the_top_eV": 0.0, "rev-vdW-DF2_prefactor_over_the_top_at_300_°C_per_s": "8.6e+12", "log10_rate_constant_per_s": {"rev-vdW-DF2": [10.7, 11.1, 11.5], "r²SCAN+rVV10": [13.0, 13.1, 13.1], "optB88-vdW": [11.9, 12.1, 12.3], "RPBE": [9.4, 10.1, 10.5], "range": [3.6, 3.0, 2.6], "range_without_RPBE": [2.3, 2.0, 1.6]}}, "backward": {"rev-vdW-DF2_zero_point_change_to_the_top_eV": 0.02, "rev-vdW-DF2_prefactor_over_the_top_at_300_°C_per_s": "4.9e+12", "log10_rate_constant_per_s": {"rev-vdW-DF2": [5.8, 7.1, 8.0], "r²SCAN+rVV10": [3.5, 5.2, 6.4], "optB88-vdW": [6.4, 7.5, 8.3], "RPBE": [5.9, 7.1, 8.0], "range": [2.9, 2.3, 1.9], "range_without_RPBE": [2.9, 2.3, 1.9]}}, "from_the_gas": {"about": "Of an ideal gas that is trapped at every collision, and then either leaves or takes this step, on 15 sites a nm². It assumes a free way to where the path begins, which may be a ready hole in the layer, so the real chance may be orders of magnitude lower.", "collisions_per_site_and_s_at_10_Pa": [5600.0, 5100.0, 4700.0], "log10_chance_per_collision_if_the_way_in_is_free": {"rev-vdW-DF2": [-0.3, -0.5, -0.6], "r²SCAN+rVV10": [0.0, 0.0, 0.0], "optB88-vdW": [0.0, 0.0, 0.0], "RPBE": [-10.4, -8.9, -7.8], "range": [10.4, 8.9, 7.8], "range_without_RPBE": [0.3, 0.5, 0.6]}}}, "in_rev-vdW-DF2": {"apart": {"MoF6*": "F to 1 Si", "MoF5*": "F to 1 Si", "F*": "F to 2 Si"}, "along_the_path": {"before": {"eV_against_the_top_on_the_structures_mesh": 0.0, "parting_Mo1–F5_Å": 2.59, "bonded": "F to 1 Si (×2)"}, "top": {"eV_against_the_top_on_the_structures_mesh": 0.0, "parting_Mo1–F5_Å": 2.59, "bonded": "F to 1 Si (×2)"}, "after": {"eV_against_the_top_on_the_structures_mesh": -0.04, "parting_Mo1–F5_Å": 3.86, "bonded": "F to 1 Si (×2)"}}, "at_the_top": {"bonds_to_the_slab_Å": {"F5–Si(s)": [1.64], "F7–Si(s)": [1.68]}, "own_bonds_Å": {"Mo1–F2": 1.84, "Mo1–F3": 1.84, "Mo1–F4": 1.84, "Mo1–F6": 1.85, "Mo1–F7": 2.36}, "bader_charge_e": -1.3, "bader_charges_e": {"Mo1": 2.53, "F2": -0.56, "F3": -0.55, "F4": -0.53, "F5": -0.83, "F6": -0.54, "F7": -0.83}, "work_function_eV": {"the_layer_alone": 6.87, "with_it": 6.3}, "moment_of_the_cell_μB": 1.55, "wavenumbers_cm-1": "21 30 70 80 101 106 134 160 166 172 185 233 239 260 274 518 592 637 676 702 711", "to_the_nearest_spectators_Å": ["F7–F(l) 2.41", "F5–F(l) 2.54", "F7–F(l) 2.58"]}}, "notes": ["MoF5* is bound differently on the clean face (Mo to 1 Mo and 2 Si; F to 1 Si (×3)), so the two faces' values are of unlike states.", "On the clean face, the saddle's mode hardly changes the reacting Mo–F distance, so it's mainly another motion, such as a turn, a slide or an approach to the slab.", "Where a top lies below the reactants or the products, the barrier is only the rise to the higher of those.", "In RPBE the reactant lies above the free molecule at this structure, so barriers and rates from that state mean little there."], "doubts": ["The barrier to getting through the layer from the gas has no estimate here, and may be what limits this step.", "Some of these results are doubtful; see the notes after them."], "notes_on_the_results": {"doubts": ["MoF6*, with the layer, moves an atom of the slab by about 1.37 Å, so it doesn't simply lie on the face as that was cut.", "On PET-MAD 18 of 112 starts of MoF6* broke up, so it may split where it reaches the slab, as most of those starts put it in a ready hole in the layer. Its state is only the lowest that stayed whole.", "In MoF6* on the clean face one Mo–F bond is 2.40 Å, against another's 1.86, so that ligand has nearly left.", "MoF5*, with the layer, moves an atom of the slab by about 1.37 Å, so it doesn't simply lie on the face as that was cut.", "In rev-vdW-DF2 1 of 6 starts of MoF5* didn't stay as they were. The lowest of those bonded to a spectator, or changed or pushed off one, 0.29 eV above the given state.", "On PET-MAD 13 of 112 starts of MoF5* broke up, so it may split where it reaches the slab, as most of those starts put it in a ready hole in the layer. Its state is only the lowest that stayed whole.", "F*, with the layer, moves an atom of the slab by about 1.78 Å, so it doesn't simply lie on the face as that was cut.", "The top, with the layer, moves an atom of the slab by about 1.65 Å, so it doesn't simply lie on the face as that was cut."]}, "run_times": ["a search for a fragment's layers with the learned potential PET-MAD (113 atoms): 2,383 s on 16 vCPUs (AMD EPYC).", "anneals by molecular dynamics, and relaxations with a learned potential, and not DFT (102 atoms): 85 s on one shared H100.", "relaxations with a learned potential, and not DFT (102 atoms): 3 s on one shared H100.", "rev-vdW-DF2 relaxation of a slab in our DFT code, 5 runs (102 atoms): 80 to 170 s each on 16 vCPUs (AMD EPYC, Intel Xeon).", "rev-vdW-DF2 single point on a slab in our DFT code, with a search for lower electronic states, 3 runs (102 atoms): 32 to 249 s each on 16 vCPUs (AMD EPYC, Intel Xeon).", "a search for a fragment's poses with the learned potential PET-MAD (91 atoms): 348 s on 16 vCPUs (AMD EPYC).", "a search for a step's saddles with the learned potential PET-MAD, 2 runs (91 to 109 atoms): 1,068 to 2,543 s each on 16 vCPUs (AMD EPYC).", "a search for a fragment's poses among spectators with the learned potential PET-MAD (109 atoms): 1,413 s on 16 vCPUs (AMD EPYC).", "rev-vdW-DF2 search for a saddle and its ends in our DFT code, with the learned potential PET-MAD choosing the steps (109 atoms): 1,860 s on 16 vCPUs (AMD EPYC).", "r²SCAN+rVV10 single point on a slab in our DFT code, with a search for lower electronic states (102 atoms): 137 s on 16 vCPUs (AMD EPYC).", "optB88-vdW single point on a slab in our DFT code, with a search for lower electronic states (102 atoms): 64 s on 16 vCPUs (Intel Xeon).", "RPBE single point on a slab in our DFT code, with a search for lower electronic states (102 atoms): 32 s on 16 vCPUs (AMD EPYC).", "rev-vdW-DF2 single point on a slab in our DFT code, with a search for lower electronic states (109 atoms): 153 s on 32 vCPUs (AMD EPYC).", "r²SCAN+rVV10 single point on a slab in our DFT code, with a search for lower electronic states (109 atoms): 537 s on 32 vCPUs (AMD EPYC).", "optB88-vdW single point on a slab in our DFT code, with a search for lower electronic states (109 atoms): 112 s on 32 vCPUs (AMD EPYC).", "RPBE single point on a slab in our DFT code, with a search for lower electronic states (109 atoms): 159 s on 32 vCPUs (AMD EPYC).", "rev-vdW-DF2 force constants of an adsorbate by finite differences in our DFT code, 2 runs (109 atoms): 415 to 630 s each on 16 vCPUs (AMD EPYC)."]}